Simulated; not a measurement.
{"material": "amorphous SiO₂/largely crystalline HfO₂ with an oxide layer of 50% Ta and 50% Y, at 3.6×10¹⁴ cations/cm²", "family": "thinner and thicker dipole layers between amorphous silica and largely crystalline hafnia", "design": {"dopant": "Y", "codopant": "Ta", "share": 50, "cations": 4}, "added_cations_1e14_per_cm2": {"Ta": 1.81, "Y": 1.81}, "method": "Learned potentials made this structure. NEP89 quenched the two films, and PET-MAD relaxed them, and then, with every mass set to 25 u, melted the middle of the stack at 5000 K, held it at 3200 K for 4.5 ps, cooled it to 1400 K in 9 ps and then to 100 K, and relaxed it. r²SCAN at 500 eV (PAW, Γ point, dipole correction) then relaxed it for up to 12 steps, towards 0.12 eV/Å. Atoms tagged 0 stayed where the potentials put them, and those tagged 2 moved as one body. The undoped stacks' and crystalline oxides' values were calculated beforehand in the DFT code, with the same PAW files. A threshold shift is the vacuum step of a blank, which is the same stack with a layer of HfO₂, less this stack's. The blank's layer has as many cations as this one. What HSE06 adds to the blank is taken from a blank with eight. No cell was tested for whether bonds still join the silica to the hafnia.", "check_against_measurements": "At this dose the method failed its check. With La, Al and Y, mean shifts from the blank were 0.165 V off, where predicting no shift gives 0.166, though the three came out in the measured order. From the stack with no layer, which wasn't the check's zero, they were 0.05 V off. The measured values were interpolated or scaled from other doses, and the other elements and quantities are unchecked at this one. Measured with Ta alone, in other stacks: about +0.1 V from a cap of unknown dose (Sato et al., VLSI Symposium 2008). Measured with Y alone, in other stacks: −0.14 V for 0.1 nm of its oxide, and −0.22 V for 0.7 nm (Zheng et al., IEEE Transactions on Electron Devices, 2022).", "limits": "There is no silicon channel, gate metal or fixed charge, and the layer was put at the interface by hand. The potentials have no explicit long-range electrostatics. PET-MAD's energies favour large dipoles more than r²SCAN's do, so it probably exaggerates differences between layers. The slab's free faces can set its gap. The melt's height is fixed by an assumed volume for each oxide, which the added thickness mostly repeats.", "note": "This is one small glass. Its step scatters from glass to glass by 0.6 to 1.2 V, depending on the layer, so only the mean of many is a prediction. A state's shares are as the DFT code divides it among the atoms, and another division would give other shares.", "zero_of_the_shifts": "The blank only adds HfO₂ to HfO₂, which should shift nothing, yet its vacuum step lies 0.21 ± 0.05 V from that of the stack with no layer, for an unknown cause. So the zero of these shifts is unsure by about that much, and those from the blank were mostly more negative than the measured ones. This layer's mean shift is negative from the blank and positive from the stack with no layer, so the calculation doesn't show which way it moves a threshold.", "threshold_shift_of_all_cells_V": {"mean": -0.13, "standard_error": 0.082, "cells": 127, "mean_from_the_stack_with_no_layer": 0.084}, "r2SCAN": {"vacuum_step_hafnia_less_silica_eV": -2.437, "slab_gap_eV": 1.815, "highest_filled_state_shares": {"O": 0.94, "Si": 0.06, "Hf": 0.0, "Ta": 0.0, "Y": 0.0}, "lowest_empty_state_shares": {"O": 0.4, "Si": 0.0, "Hf": 0.6, "Ta": 0.0, "Y": 0.0}, "threshold_shift_V": 2.146, "largest_force_left_eV_per_angstrom": 0.106, "dopants": {"Ta": {"effective_coordination_number": 3.88, "oxygen_bond_angstrom": 1.846, "share_of_its_oxygens_on_Si": 0.38, "share_of_its_oxygens_on_Hf": 0.38}, "Y": {"effective_coordination_number": 3.79, "oxygen_bond_angstrom": 2.2, "share_of_its_oxygens_on_Si": 0.14, "share_of_its_oxygens_on_Hf": 0.86}}, "Si_O_Si_bridges": 45, "oxygens_on_one_Si": 6, "O_O_bonds": 0}, "structure_from_the_learned_potentials": {"cell_angstrom": [10.5, 10.5, 28.0], "elements": "O O O O Si O O Si O Si O Si O O O O O Si Si O O Si Si Si O Si O O O Si O O O Si Si O O O Si O Si O O Si O Si O O Si O O O O O Si O O O O O O Si O Si Si O O O Si O O Si O O Hf O O O O O Hf O Hf Hf O O O Hf Hf O Hf Hf O O Hf Hf O O O O O O O O O Hf O O Hf Hf O O O O O O O Hf O O O Hf Hf Hf O Hf Hf O O O Hf O O O Hf O O O Hf O Hf O Hf O Ta O Y O Ta O Y O O O O O", "tags": "111010101100111010101010011111110101000001110000000000011001110011110001112212122212112122222111111122121221212212112121112111222212211221112122111111111111", "positions_angstrom": [[2.55, 5.316, 11.562], [7.734, 8.358, 9.767], [10.239, 3.143, 11.871], [5.884, 2.443, 5.615], [0.818, 1.926, 11.658], [0.564, 1.267, 5.53], [8.184, 1.662, 12.308], [8.22, 1.629, 8.415], [8.759, 6.046, 9.587], [3.843, 5.154, 10.531], [4.979, 0.571, 7.38], [3.121, 4.092, 7.798], [6.228, 9.361, 11.77], [1.117, 6.865, 9.878], [8.941, 0.441, 14.463], [8.508, 2.124, 5.375], [8.733, 9.52, 12.119], [9.2, 8.319, 5.992], [1.364, 8.384, 9.162], [8.0, 7.351, 5.386], [5.706, 1.229, 9.758], [5.835, 0.018, 8.633], [7.631, 8.595, 11.38], [1.862, 1.843, 8.892], [3.276, 1.653, 5.746], [4.283, 7.828, 9.189], [8.529, 2.283, 9.865], [3.163, 4.962, 9.108], [10.275, 5.832, 11.884], [1.273, 6.407, 11.403], [8.089, 4.384, 11.587], [0.342, 9.406, 9.747], [7.012, 6.582, 7.663], [8.757, 5.855, 11.198], [3.934, 6.487, 6.284], [2.95, 8.592, 9.631], [9.583, 1.3, 7.612], [5.411, 6.386, 5.59], [4.66, 1.943, 6.564], [0.157, 7.94, 5.343], [6.974, 6.236, 6.062], [0.183, 0.685, 12.456], [3.234, 1.831, 9.792], [8.699, 2.868, 11.351], [1.915, 0.639, 7.8], [9.534, 1.0, 6.008], [1.792, 3.168, 7.93], [2.84, 7.321, 5.425], [8.152, 7.243, 8.623], [7.395, 0.229, 8.227], [2.162, 9.77, 5.539], [4.149, 7.168, 7.726], [7.429, 4.682, 5.743], [3.195, 5.057, 6.51], [1.643, 8.293, 5.922], [4.872, 1.373, 12.076], [4.637, 6.601, 10.308], [9.048, 9.944, 5.741], [7.467, 2.858, 7.657], [7.884, 7.039, 11.925], [4.672, 3.744, 10.869], [5.372, 10.417, 12.722], [4.41, 3.12, 7.654], [1.981, 0.748, 6.155], [4.602, 2.073, 10.606], [0.774, 1.755, 10.056], [5.386, 9.034, 9.042], [2.26, 2.333, 12.284], [7.337, 3.072, 6.049], [9.196, 7.953, 7.595], [1.437, 8.235, 7.519], [9.13, 0.402, 12.862], [6.158, 0.202, 14.102], [2.527, 6.156, 17.563], [2.17, 0.52, 22.229], [0.418, 6.918, 22.654], [5.33, 3.682, 16.755], [2.174, 9.766, 20.645], [7.29, 2.928, 14.866], [5.671, 9.774, 20.642], [9.169, 0.521, 22.227], [5.67, 7.247, 20.842], [9.23, 9.71, 18.47], [5.67, 0.523, 22.226], [5.33, 6.25, 17.646], [0.351, 3.212, 18.988], [5.67, 1.997, 20.836], [9.158, 4.355, 18.462], [7.421, 8.36, 21.125], [7.421, 4.478, 22.598], [5.67, 5.773, 22.23], [0.422, 3.106, 21.127], [3.922, 4.477, 22.602], [0.195, 5.709, 18.462], [7.228, 7.244, 17.099], [0.594, 7.252, 17.229], [8.613, 0.593, 17.136], [7.408, 3.298, 18.972], [3.593, 7.502, 15.039], [0.429, 8.525, 18.999], [0.42, 4.476, 22.599], [9.171, 7.242, 20.833], [1.51, 9.582, 14.57], [7.423, 6.92, 22.652], [5.721, 8.652, 16.862], [7.421, 3.11, 21.125], [2.17, 7.239, 20.839], [0.191, 6.449, 15.505], [3.919, 8.358, 21.129], [1.987, 4.515, 18.537], [7.421, 9.728, 22.6], [0.419, 9.726, 22.596], [0.343, 0.489, 18.604], [2.17, 1.989, 20.838], [7.336, 8.872, 18.931], [1.427, 3.906, 14.435], [3.918, 6.919, 22.657], [5.826, 4.529, 18.552], [9.172, 1.992, 20.838], [9.567, 3.73, 16.579], [3.916, 0.704, 18.789], [3.85, 2.032, 17.167], [3.92, 3.109, 21.127], [7.301, 1.03, 15.505], [7.678, 5.78, 18.383], [2.143, 10.032, 18.512], [2.17, 5.769, 22.231], [5.67, 4.525, 20.644], [3.92, 1.669, 22.653], [3.922, 9.727, 22.602], [5.548, 9.966, 18.464], [7.419, 1.67, 22.651], [9.168, 9.77, 20.642], [2.103, 8.623, 17.064], [6.054, 4.398, 15.08], [9.171, 4.519, 20.641], [0.42, 1.667, 22.657], [2.175, 3.279, 17.059], [3.876, 7.556, 17.004], [3.974, 8.638, 18.883], [9.17, 5.772, 22.225], [2.28, 0.772, 16.912], [0.421, 8.355, 21.124], [2.173, 4.518, 20.646], [3.008, 3.248, 13.795], [1.655, 7.538, 12.492], [9.953, 4.785, 14.658], [3.676, 2.114, 15.043], [2.647, 8.55, 13.76], [3.965, 3.556, 18.943], [0.36, 1.855, 16.956], [7.221, 5.967, 15.503], [5.761, 0.917, 17.01], [3.965, 9.646, 12.987], [9.117, 8.112, 17.132], [4.473, 4.473, 13.841]]}, "structure_after_r2SCAN": {"cell_angstrom": [10.5, 10.5, 28.0], "elements": "O O O O Si O O Si O Si O Si O O O O O Si Si O O Si Si Si O Si O O O Si O O O Si Si O O O Si O Si O O Si O Si O O Si O O O O O Si O O O O O O Si O Si Si O O O Si O O Si O O Hf O O O O O Hf O Hf Hf O O O Hf Hf O Hf Hf O O Hf Hf O O O O O O O O O Hf O O Hf Hf O O O O O O O Hf O O O Hf Hf Hf O Hf Hf O O O Hf O O O Hf O O O Hf O Hf O Hf O Ta O Y O Ta O Y O O O O O", "tags": "111010101100111010101010011111110101000001110000000000011001110011110001112212122212112122222111111122121221212212112121112111222212211221112122111111111111", "positions_angstrom": [[2.455, 5.192, 11.512], [7.741, 8.346, 9.783], [10.12, 3.095, 11.876], [5.884, 2.443, 5.615], [0.695, 1.882, 11.572], [0.564, 1.267, 5.53], [8.056, 1.614, 12.268], [8.22, 1.629, 8.415], [8.699, 5.999, 9.56], [3.83, 5.141, 10.526], [4.979, 0.571, 7.38], [3.121, 4.092, 7.798], [6.138, 9.302, 11.686], [1.1, 6.741, 9.747], [8.961, 0.701, 14.484], [8.508, 2.124, 5.375], [8.591, 9.477, 12.283], [9.2, 8.319, 5.992], [1.317, 8.346, 9.162], [8.0, 7.351, 5.386], [5.709, 1.244, 9.737], [5.835, 0.018, 8.633], [7.577, 8.565, 11.393], [1.862, 1.843, 8.892], [3.276, 1.653, 5.746], [4.257, 7.823, 9.192], [8.482, 2.294, 9.862], [3.177, 4.962, 9.1], [10.197, 5.75, 11.8], [1.187, 6.309, 11.271], [7.998, 4.366, 11.617], [0.314, 9.303, 9.828], [7.012, 6.582, 7.663], [8.668, 5.822, 11.157], [3.934, 6.487, 6.284], [2.91, 8.536, 9.656], [9.583, 1.3, 7.612], [5.411, 6.386, 5.59], [4.66, 1.943, 6.564], [0.157, 7.94, 5.343], [6.974, 6.236, 6.062], [0.066, 0.642, 12.366], [3.212, 1.803, 9.795], [8.584, 2.84, 11.35], [1.915, 0.639, 7.8], [9.534, 1.0, 6.008], [1.792, 3.168, 7.93], [2.84, 7.321, 5.425], [8.152, 7.243, 8.623], [7.395, 0.229, 8.227], [2.162, 9.77, 5.539], [4.149, 7.168, 7.726], [7.429, 4.682, 5.743], [3.195, 5.057, 6.51], [1.643, 8.293, 5.922], [4.848, 1.348, 12.028], [4.605, 6.591, 10.335], [9.048, 9.944, 5.741], [7.467, 2.858, 7.657], [7.822, 6.997, 11.916], [4.643, 3.721, 10.863], [5.285, 10.363, 12.618], [4.41, 3.12, 7.654], [1.981, 0.748, 6.155], [4.589, 2.059, 10.576], [0.697, 1.776, 9.98], [5.356, 9.04, 9.046], [2.14, 2.285, 12.161], [7.337, 3.072, 6.049], [9.196, 7.953, 7.595], [1.437, 8.235, 7.519], [9.042, 0.411, 12.874], [6.131, 0.093, 13.975], [2.162, 6.085, 17.203], [1.798, 0.505, 21.872], [0.046, 6.904, 22.296], [5.017, 3.776, 16.431], [1.802, 9.752, 20.287], [7.002, 3.024, 14.568], [5.299, 9.759, 20.284], [8.798, 0.506, 21.87], [5.299, 7.232, 20.485], [8.874, 9.666, 18.146], [5.298, 0.509, 21.868], [5.007, 6.325, 17.479], [0.002, 3.174, 18.693], [5.298, 1.982, 20.478], [8.838, 4.192, 18.048], [7.05, 8.346, 20.768], [7.049, 4.463, 22.241], [5.298, 5.758, 21.873], [0.05, 3.091, 20.77], [3.55, 4.463, 22.244], [-0.189, 5.621, 18.052], [6.867, 7.27, 16.806], [0.221, 7.198, 16.892], [8.061, 0.54, 16.965], [7.054, 3.24, 18.629], [3.286, 7.488, 14.778], [0.071, 8.498, 18.67], [0.049, 4.461, 22.241], [8.799, 7.227, 20.475], [1.226, 9.574, 14.329], [7.052, 6.906, 22.295], [5.334, 8.68, 16.536], [7.05, 3.096, 20.767], [1.799, 7.224, 20.482], [-0.229, 6.428, 15.176], [3.548, 8.344, 20.772], [1.605, 4.428, 18.162], [7.049, 9.714, 22.243], [0.047, 9.711, 22.238], [-0.003, 0.43, 17.98], [1.799, 1.974, 20.48], [6.961, 8.786, 18.601], [1.229, 4.08, 14.145], [3.547, 6.904, 22.3], [5.516, 4.542, 18.219], [8.8, 1.977, 20.48], [9.297, 3.552, 16.178], [3.569, 0.703, 18.446], [3.526, 2.068, 16.827], [3.548, 3.095, 20.769], [7.02, 1.172, 15.333], [7.372, 5.662, 17.916], [1.818, 10.031, 18.123], [1.798, 5.755, 21.873], [5.298, 4.51, 20.286], [3.548, 1.654, 22.296], [3.55, 9.713, 22.245], [5.207, 9.984, 18.103], [7.048, 1.656, 22.293], [8.796, 9.755, 20.285], [1.742, 8.569, 16.751], [5.768, 4.498, 14.764], [8.8, 4.504, 20.284], [0.049, 1.653, 22.299], [1.759, 3.173, 16.699], [3.512, 7.516, 16.743], [3.611, 8.652, 18.554], [8.798, 5.757, 21.867], [2.089, 0.69, 16.456], [0.05, 8.341, 20.767], [1.801, 4.503, 20.288], [2.807, 3.503, 13.458], [1.549, 7.472, 12.31], [9.677, 4.729, 14.28], [3.488, 2.384, 14.717], [2.43, 8.603, 13.526], [3.596, 3.531, 18.572], [0.09, 1.618, 16.188], [6.837, 6.098, 15.177], [5.403, 0.999, 16.676], [3.855, 9.663, 12.886], [8.768, 8.109, 16.804], [4.289, 4.724, 13.493]]}, "run_times": ["melt and quench of 2 cells with the learned potential PET-MAD, 64 runs (156 atoms): 2,221 to 5,518 s each on 4 vCPUs (AMD EPYC, Intel Xeon).", "r²SCAN relaxation, 127 runs (156 atoms): 96 to 543 s each on 16 vCPUs (AMD EPYC, Intel Xeon).", "HSE06 single point, 4 runs (156 atoms): 345 to 803 s each on 16 vCPUs (AMD EPYC, Intel Xeon)."]}